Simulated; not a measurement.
{"formula": "Ta6PtIn", "space_group": "Pm-3", "property": "optical response and colour of a metal", "method": {"name": "r²SCAN", "program": "dft", "known_error": "In our tests on 21 metals, its reflectance near 633 nm missed the measured one by 4 percentage points in the median, but by 19 to 28 in copper, TiN and AuAl₂, and in an earlier test by 38 in VN."}, "notes": ["The spectrum is that of independent particles, without local fields or spin–orbit coupling. The free electrons' damping isn't calculated, but taken as 0.1 eV. The transitions between bands are smeared by 0.1 eV, and their lifetimes, which would smooth peaks and dips, are left out.", "A reflectance is a flat surface's at normal incidence, and the colour is that of its mirror reflection in daylight. They and ε are means over polarisations. The film is free-standing and has that mean ε, and the sunlight is AM1.5G. The sphere is far smaller than the wavelength, and a value for a range is a mean over photon energy. The dip is the lowest clear local minimum from 390 to 750 nm, and its place is only rough.", "The lowest plasmon is taken as the first energy at which ε₁ rises through zero with an ε₂ under 2, or under 5 if that zero is sharp. The strongest peak of energy loss can lie far higher. Over 8 eV ε₁ often grazes zero, so the plasmon can be many eV wide, and another zero could have counted. Its energy hasn't been tested against measurement."], "values": {"unscreened_plasma_energy_of_free_electrons_eV": 3.46, "lowest_plasmon_eV": 20.36, "interband_onset_eV": null, "reflectance_percent": {"450 nm": 56, "550 nm": 63, "633 nm": 63, "650 nm": 63}, "permittivity_at_633_nm": {"ε1": -3.4, "ε2": 33}, "dip_in_reflectance": {"wavelength_nm": 420, "reflectance_percent": 53}, "interband_ε2": {"0.5 eV": 95, "0.75 eV": 34, "1 eV": 31, "1.25 eV": 42, "1.5 eV": 49, "2 eV": 32, "3 eV": 18, "5 eV": 12}, "plasmonic_quality_−ε1/ε2_at_633_nm": 0.1, "colour_CIELAB": {"L*": 83, "a*": -2, "b*": 5, "C*": 6}, "sunlight_absorbed_by_an_opaque_piece_percent": 37, "daylight_through_a_10_nm_film_percent": 15, "absorption_of_a_small_sphere_in_water_um2_per_um3": {"400 to 700 nm": 12, "700 to 1350 nm": 3.1}, "mean_interband_ε2_from_800_to_2500_nm": 44}, "structure": {"cell": {"a": 5.228}, "sites": [["Ta", "6f", 0.2454, 0, 0.5], ["Pt", "1a", 0, 0, 0], ["In", "1b", 0.5, 0.5, 0.5]], "relaxed_in": "r²SCAN", "starting_structure": "a guess, made by putting other elements into a structure that a learned potential had relaxed, and scaling its cell"}, "ground_state": {"method": "r²SCAN", "program": "dft", "energy_above_hull_meV_per_atom": 82, "magnetic_order": "none"}, "notes_on_the_results": {"notes": ["The mean ε₁ first rises through zero at 0.86 eV, but with an ε₂ of 28 that is too damped to count as a plasmon. The lowest zero that is sharp, or has little loss, is the plasmon at 20.36 eV.", "Up to 8 eV, the mean ε₂ of the transitions between bands has local peaks of 50 at 1.4 eV, 12 at 5.0 eV and 9.8 at 6.6 eV. It is already over 1 at 0.3 eV, the lowest energy that is looked at, so no onset is given. A clear window, in which it stays under 1 just above the plasmon, is looked for only where the plasmon lies under 5 eV.", "Between 0.5 and 5 eV, a small sphere of it in water absorbs with its most prominent peak at 4.28 eV, where its cross-section for each volume is 50 μm² per μm³ and ε is −1.3 + 8.7i. The sphere's plasmon needs ε₁ near −3.5 and a small ε₂."]}, "run_times": {"this_property": ["r²SCAN single point with independent-particle optics (8 atoms, 432 k-points, 134 bands, k·p interpolation between the k-points): 45 s on 4 vCPUs (AMD EPYC)."]}}